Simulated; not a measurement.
{"formula": "Rb3AuO", "space_group": "Pm-3m", "property": "infrared spectrum", "method": {"name": "r²SCAN+rVV10, from the harmonic vibrations at Γ and the Born charges, with the response to a field in r²SCAN", "program": "dft", "known_error": "In our tests of r²SCAN on 200 measured infrared and Raman lines of 41 crystals, half of the frequencies were within 1.6% and nine in ten within 7%, soft ones worst, but no intensity was compared with a measurement."}, "notes": ["By symmetry, the optical modes are 3T1u, seen in infrared spectra alone; and T2u, seen in neither.", "Only a few kinds of bond are examined in naming a mode's motion, so it may also stretch others.", "The lines are at their harmonic, transverse frequencies. Stability away from Γ wasn't calculated. Intensities are areas, averaged over directions and for a mole of the formula as it's written. A relative one has the largest as 100, and is null where symmetry forbids the line. Only the main shares of the kinetic energy are given.", "The remaining notes are on the crystal's structure and ground state.", "A real form can lie above another if it is made at high pressure or temperature. DFT can also misrank two forms, as r²SCAN puts rutile above anatase, and hcp Co above bcc.", "The ground state's two gaps alone don't show whether spin–orbit coupling has inverted the bands."], "caution": "Some of these results are doubtful; see the notes after them.", "structure": {"cell": {"a": 5.45}, "sites": [["Rb", "3c", 0, 0.5, 0.5], ["Au", "1a", 0, 0, 0], ["O", "1b", 0.5, 0.5, 0.5]], "relaxed_in": "r²SCAN+rVV10", "starting_structure": "a measured one from the Crystallography Open Database"}, "values": {"infrared_active_lines": 3, "strongest_line_cm-1": null}, "ground_state": {"method": "r²SCAN+rVV10", "program": "dft", "energy_above_hull_meV_per_atom": 35, "magnetic_order": "none"}, "notes_on_the_results": {"notes": ["In r²SCAN+rVV10 the least direct gap is only 0.28 eV, under our limit of 0.3 eV, below which the response to a field may not be converged. So the spectrum's numbers are only as calculated, and none but the number of lines counts as a value.", "The Born charges, as means over directions and each element's atoms, are 1.20 for Rb, −0.97 for Au and −2.63 for O. A flat surface's strongest phonon polariton, at which the permittivity is −1, lies at 248 cm⁻¹.", "The highest longitudinal wave lies at 257 cm⁻¹.", "Spin–orbit coupling may invert the bands, and these values, which leave it out, could then be far off.", "The remaining notes are on the crystal's structure and ground state.", "Another structure of this formula, one built by analogy with a form of Rb₃OCl, in space group Pnma, lies 27 meV per atom below the crystal.", "In r²SCAN+rVV10, a gap as narrow as this crystal's is often half the real one, or less."]}, "run_times": {"this_property": ["r²SCAN+rVV10 finite-difference Γ-point phonons with their ground state, 2 runs (5 atoms): 14 s (256 k-points) and 37 s (11×11×11 k-mesh) on 16 vCPUs (AMD EPYC).", "r²SCAN DFPT permittivity and Born charges with their ground state (5 atoms, 256 k-points, 14×14×14 k-mesh for the density and further k-points of its own for the field's response): 91 s on 4 vCPUs (AMD EPYC).", "Together these used 20 vCPU-minutes."]}}